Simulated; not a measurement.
{"material": "Pm-3m LaZn(110) on P6₃/mmc C(0001)", "family": "joints between two conductors", "design": {"substrate": "C P6_3/mmc", "film": "LaZn", "fit": 1}, "method": "One abrupt interface between two stoichiometric slabs in vacuum, at 0 K, with the film strained to the substrate. Indices are on the axes of each space group's standard setting. Each crystal was relaxed beforehand in r²SCAN+rVV10 in VASP. The learned potential PET-MAD ranked its faces and endings, and with D3 chose the arrangement, and but for magnetic metals and some other magnets set the film's thinning and inner displacements and each slab's far face, which DFT holds as they are. r²SCAN+rVV10 in our DFT code (PAW, 480 eV, dipole correction) relaxed up to 6 Å on each side of the interface, and the same atoms of each slab alone, for up to three pairs of endings. The values are those of the pair with the highest work of separation less the cost of its two cuts, which is the potential's less what the bare slabs gain in DFT.", "check_against_measurements": {"summary": "The works were compared with published values for 30 pairs. The 6 pairs of solid elements, whose values rest on estimated surface energies, were 0.27 J/m² off (root mean square), but the 24 of a metal on a carbide, nitride or boride, mostly measured as liquid drops and then raised by 28% (the median by which the solid metals' calculated surface energies exceed their liquids' measured surface tensions), were 1.3 J/m² too high on average, and their differences hardly beat predicting none (1.15 against 1.26 J/m²). The work functions of 41 faces, nearly all of elements, were 0.31 eV off, and 0.11 eV too low on average. Works between other compounds, and the distance, are unchecked. About a fifth of the library was added after this comparison: most of its magnets, ordered alloys and semimetals, every crystal of over 24 atoms, and those with Pr, Nd or a noble gas.", "properties": {"work of separation": {"bar": "missed, with an error in a change of 1.18 J/m², against a bar of 0.45 and 1.44 for predicting no change", "least_change_taken_as_resolved": "1.45 J/m²"}, "contact potential": {"bar": "missed, with an error in a change of 0.41 eV, against a bar of 0.30 and 0.82 for predicting no change", "least_change_taken_as_resolved": "0.45 eV"}}}, "warnings": ["Nothing tests how far the two crystals would react in time, or whether this interface could be grown. Other faces, endings or oxygen contents can give very different values."], "caution": "Some of these results are doubtful; see the notes after them.", "substrate": {"formula": "C", "space_group": "P6_3/mmc", "lattice_lengths_A": [2.456, 2.456, 6.64], "face": "(0001)", "cells_in_the_ending": 1, "outer_planes_before_relaxing": "C₂, C₂ at 3.3 Å", "bare_work_function_eV": 4.3}, "film": {"formula": "LaZn", "space_group": "Pm-3m", "lattice_lengths_A": [3.736, 3.736, 3.736], "face": "(110)", "cells_in_the_ending": 1, "outer_planes_before_relaxing": "LaZn, LaZn at 2.6 Å", "on_the_relaxed_bare_face": "each element's outermost atom lies at a depth of 0.0 Å for La and 0.1 Å for Zn", "note": "The lattice lengths are the unstrained crystal's, and the bare levels the strained film's.", "bare_work_function_eV": 3.19}, "fit": "4 cells of LaZn(110) on 15 of C(0001), with [001] along [11-20], in 78.4 Å² and 160 atoms; the film is strained by +0.6% and −1.4% in the plane and +0.7% along its normal", "values": {"work_of_separation_J_per_m2": 0.86, "shortest_distance_across_A": 2.7, "contact_potential_eV": -1.12}, "standard_errors": {"contact_potential_eV": 0.18}, "definitions": {"work_of_separation_J_per_m2": "The energy to part the interface into two relaxed slabs, with the film still strained.", "shortest_distance_across_A": "The shortest distance between an atom of the substrate and one of the film.", "contact_potential_eV": "The film's work function less the substrate's, on the bare faces that join.", "standard_errors": "Rough allowances for tied endings, a field in a slab, charge in r²SCAN's bands or a semimetal's gap on the k-mesh. They aren't statistical, and leave out the method's own error."}, "search": ["the learned potential PET-MAD, with D3's dispersion, relaxed 32 placings, and has a work of separation of 0.70 J/m² for this one", "C ends, before relaxing and in one cell of its face, in C₂, C₂ at 3.3 Å", "LaZn ends, before relaxing and in one cell of its face, in LaZn, LaZn at 2.6 Å"], "other_endings": [], "bonding": "shortest distance across 2.70 Å (La–C, the film's atom first); contacts within 1.17 times their covalent radii and 0.7 Å of both atoms' shortest: La–C 30.6 per nm² at 2.70–3.16 Å", "structure": {"cell_A": [[-7.368, 0.0, 0.0], [3.684, -10.635, 0.0], [0.0, 0.0, 38.4]], "symbols": "C C C C C C C C C C C C C C C C C C C C C C C C C C C C C C C C C C C C C C C C C C C C C C C C C C C C C C C C C C C C C C C C C C C C C C C C C C C C C C C C C C C C C C C C C C C C C C C C C C C C C C C C C C C C C C C C C C C C C C C C La Zn La Zn La Zn La Zn La Zn La Zn La Zn La Zn La Zn La Zn La Zn La Zn La Zn La Zn La Zn La Zn La Zn La Zn La Zn La Zn", "substrate_atoms": 120, "positions_from_the_learned_potential_A": [[-2.48, -8.51, 7.38], [-2.48, -7.09, 7.38], [-2.46, -8.51, 10.88], [-1.23, -7.8, 10.88], [-2.43, -8.53, 14.39], [-2.43, -7.11, 14.38], [-2.42, -8.54, 17.85], [-1.2, -7.84, 17.71], [-3.7, -6.39, 7.38], [-3.7, -4.97, 7.38], [-3.69, -6.38, 10.88], [-2.46, -5.67, 10.88], [-3.66, -6.4, 14.37], [-3.66, -4.98, 14.36], [-3.65, -6.41, 17.77], [-2.42, -5.7, 17.65], [-4.93, -4.26, 7.38], [-4.93, -2.84, 7.38], [-4.92, -4.26, 10.88], [-3.69, -3.55, 10.88], [-4.89, -4.27, 14.35], [-4.89, -2.86, 14.36], [-4.88, -4.29, 17.6], [-3.66, -3.58, 17.58], [-6.16, -2.13, 7.38], [-6.16, -0.71, 7.38], [-6.15, -2.13, 10.88], [-4.92, -1.42, 10.88], [-6.12, -2.15, 14.36], [-6.12, -0.73, 14.38], [-6.11, -2.17, 17.65], [-4.88, -1.46, 17.6], [-0.02, -8.51, 7.38], [-0.02, -7.09, 7.38], [-0.01, -8.51, 10.88], [1.22, -7.8, 10.88], [0.02, -8.53, 14.38], [0.02, -7.11, 14.37], [0.03, -8.55, 17.72], [1.26, -7.84, 17.71], [-1.25, -6.39, 7.38], [-1.25, -4.97, 7.38], [-1.23, -6.38, 10.88], [-0.01, -5.67, 10.88], [-1.21, -6.4, 14.36], [-1.21, -4.98, 14.35], [-1.2, -6.42, 17.6], [0.03, -5.7, 17.6], [-2.48, -4.26, 7.38], [-2.48, -2.84, 7.38], [-2.46, -4.26, 10.88], [-1.23, -3.55, 10.88], [-2.43, -4.27, 14.36], [-2.43, -2.86, 14.35], [-2.43, -4.28, 17.6], [-1.2, -3.58, 17.6], [-3.7, -2.13, 7.38], [-3.7, -0.71, 7.38], [-3.69, -2.13, 10.88], [-2.46, -1.42, 10.88], [-3.66, -2.15, 14.36], [-3.66, -0.73, 14.38], [-3.65, -2.17, 17.6], [-2.43, -1.45, 17.61], [-4.93, -0.0, 7.38], [-1.25, -9.22, 7.38], [-4.92, -0.0, 10.88], [-0.01, -9.93, 10.88], [-4.89, -0.02, 14.38], [-1.21, -9.24, 14.39], [-4.89, -0.04, 17.7], [0.03, -9.96, 17.71], [2.44, -8.51, 7.38], [2.44, -7.09, 7.38], [2.45, -8.51, 10.88], [-3.69, -7.8, 10.88], [2.48, -8.53, 14.39], [-4.89, -7.11, 14.38], [2.48, -8.54, 17.85], [-3.65, -7.83, 17.88], [1.21, -6.39, 7.38], [1.21, -4.97, 7.38], [1.22, -6.38, 10.88], [-4.92, -5.67, 10.88], [1.25, -6.4, 14.36], [1.25, -4.98, 14.35], [1.26, -6.42, 17.61], [-4.89, -5.7, 17.65], [-0.02, -4.26, 7.38], [-0.02, -2.84, 7.38], [-0.01, -4.26, 10.88], [1.22, -3.55, 10.88], [0.02, -4.27, 14.35], [0.02, -2.85, 14.35], [0.03, -4.28, 17.59], [-6.11, -3.59, 17.6], [-1.25, -2.13, 7.38], [-1.25, -0.71, 7.38], [-1.23, -2.13, 10.88], [-0.01, -1.42, 10.88], [-1.2, -2.15, 14.36], [-1.2, -0.73, 14.38], [-1.21, -2.17, 17.65], [0.03, -1.46, 17.78], [-2.48, -0.0, 7.38], [1.21, -9.22, 7.38], [-2.46, -0.0, 10.88], [2.45, -9.93, 10.88], [-2.43, -0.02, 14.39], [1.25, -9.24, 14.39], [-2.43, -0.03, 17.71], [2.48, -9.96, 17.85], [-0.02, -0.0, 7.38], [-3.7, -9.22, 7.38], [-0.01, -0.0, 10.88], [-2.46, -9.93, 10.88], [-7.34, -0.02, 14.39], [-3.66, -9.24, 14.4], [-7.34, -0.04, 17.88], [-2.42, -9.97, 17.85], [1.88, -6.59, 31.02], [-3.64, -3.93, 30.9], [-5.49, -3.92, 28.33], [-3.64, -6.57, 28.49], [1.88, -6.58, 25.75], [-3.65, -3.92, 25.75], [-5.48, -3.94, 23.15], [-3.63, -6.64, 22.9], [1.92, -6.72, 20.27], [-3.64, -3.91, 20.74], [-5.49, -1.27, 31.02], [0.04, -9.25, 30.9], [-1.8, -9.24, 28.33], [-3.64, -1.25, 28.49], [-5.49, -1.26, 25.75], [0.04, -9.24, 25.75], [-1.78, -9.26, 23.3], [-3.64, -1.26, 22.85], [-5.53, -1.15, 20.27], [0.03, -9.24, 20.93], [-1.8, -6.59, 31.02], [0.04, -3.93, 30.9], [-1.8, -3.92, 28.33], [0.04, -6.57, 28.49], [-1.8, -6.58, 25.75], [0.04, -3.92, 25.75], [-1.8, -3.93, 23.15], [0.04, -6.61, 22.85], [-1.84, -6.72, 20.27], [0.05, -3.94, 20.74], [-1.8, -1.27, 31.02], [-3.64, -9.25, 30.9], [1.88, -9.24, 28.33], [0.04, -1.25, 28.49], [-1.8, -1.26, 25.75], [-3.65, -9.24, 25.75], [1.86, -9.26, 23.3], [0.06, -1.24, 22.9], [-1.77, -1.14, 20.27], [-3.63, -9.25, 21.0]], "relaxed_positions_A": [[-2.48, -8.51, 7.38], [-2.48, -7.09, 7.38], [-2.46, -8.51, 10.88], [-1.23, -7.8, 10.88], [-2.46, -8.52, 14.23], [-2.45, -7.1, 14.23], [-2.4, -8.56, 17.71], [-1.18, -7.85, 17.58], [-3.7, -6.39, 7.38], [-3.7, -4.97, 7.38], [-3.69, -6.38, 10.88], [-2.46, -5.67, 10.88], [-3.68, -6.4, 14.22], [-3.68, -4.98, 14.2], [-3.64, -6.43, 17.63], [-2.41, -5.73, 17.53], [-4.93, -4.26, 7.38], [-4.93, -2.84, 7.38], [-4.92, -4.26, 10.88], [-3.69, -3.55, 10.88], [-4.91, -4.26, 14.2], [-4.91, -2.85, 14.2], [-4.86, -4.3, 17.51], [-3.64, -3.61, 17.52], [-6.16, -2.13, 7.38], [-6.16, -0.71, 7.38], [-6.15, -2.13, 10.88], [-4.92, -1.42, 10.88], [-6.14, -2.14, 14.2], [-6.14, -0.72, 14.22], [-6.1, -2.19, 17.53], [-4.87, -1.48, 17.49], [-0.02, -8.51, 7.38], [-0.02, -7.09, 7.38], [-0.01, -8.51, 10.88], [1.22, -7.8, 10.88], [0.0, -8.52, 14.23], [0.0, -7.1, 14.22], [0.04, -8.56, 17.65], [1.27, -7.86, 17.57], [-1.25, -6.39, 7.38], [-1.25, -4.97, 7.38], [-1.23, -6.38, 10.88], [-0.01, -5.67, 10.88], [-1.22, -6.39, 14.21], [-1.23, -4.97, 14.2], [-1.18, -6.43, 17.5], [0.05, -5.73, 17.54], [-2.48, -4.26, 7.38], [-2.48, -2.84, 7.38], [-2.46, -4.26, 10.88], [-1.23, -3.55, 10.88], [-2.45, -4.26, 14.2], [-2.45, -2.85, 14.2], [-2.42, -4.31, 17.51], [-1.19, -3.61, 17.51], [-3.7, -2.13, 7.38], [-3.7, -0.71, 7.38], [-3.69, -2.13, 10.88], [-2.46, -1.42, 10.88], [-3.68, -2.14, 14.2], [-3.68, -0.72, 14.22], [-3.64, -2.18, 17.54], [-2.41, -1.48, 17.5], [-4.93, -0.0, 7.38], [-1.25, -9.22, 7.38], [-4.92, -0.0, 10.88], [-0.01, -9.93, 10.88], [-4.91, -0.01, 14.23], [-1.23, -9.23, 14.23], [-4.87, -0.06, 17.57], [0.04, -9.99, 17.64], [2.44, -8.51, 7.38], [2.44, -7.09, 7.38], [2.45, -8.51, 10.88], [-3.69, -7.8, 10.88], [2.46, -8.52, 14.23], [-4.91, -7.1, 14.23], [2.49, -8.56, 17.71], [-3.64, -7.85, 17.73], [1.21, -6.39, 7.38], [1.21, -4.97, 7.38], [1.22, -6.38, 10.88], [-4.92, -5.67, 10.88], [1.23, -6.39, 14.21], [1.23, -4.97, 14.2], [1.27, -6.44, 17.5], [-4.87, -5.72, 17.53], [-0.02, -4.26, 7.38], [-0.02, -2.84, 7.38], [-0.01, -4.26, 10.88], [1.22, -3.55, 10.88], [0.0, -4.27, 14.2], [0.0, -2.85, 14.2], [0.04, -4.3, 17.52], [-6.1, -3.6, 17.5], [-1.25, -2.13, 7.38], [-1.25, -0.71, 7.38], [-1.23, -2.13, 10.88], [-0.01, -1.42, 10.88], [-1.22, -2.14, 14.2], [-1.23, -0.72, 14.22], [-1.18, -2.19, 17.53], [0.04, -1.48, 17.63], [-2.48, -0.0, 7.38], [1.21, -9.22, 7.38], [-2.46, -0.0, 10.88], [2.45, -9.93, 10.88], [-2.46, -0.01, 14.22], [1.23, -9.23, 14.23], [-2.42, -0.06, 17.58], [2.49, -9.99, 17.7], [-0.02, -0.0, 7.38], [-3.7, -9.22, 7.38], [-0.01, -0.0, 10.88], [-2.46, -9.93, 10.88], [-7.37, -0.01, 14.23], [-3.68, -9.23, 14.24], [-7.33, -0.06, 17.73], [-2.41, -9.99, 17.7], [1.89, -6.63, 31.07], [-3.63, -3.97, 30.95], [-5.47, -3.95, 28.37], [-3.63, -6.61, 28.54], [1.89, -6.61, 25.8], [-3.63, -3.95, 25.8], [-5.47, -3.96, 23.06], [-3.69, -6.69, 22.9], [1.94, -6.83, 20.09], [-3.56, -3.95, 20.63], [-5.48, -1.31, 31.07], [0.05, -9.29, 30.95], [-1.79, -9.27, 28.37], [-3.63, -1.29, 28.54], [-5.48, -1.29, 25.8], [0.05, -9.27, 25.8], [-1.75, -9.23, 23.29], [-3.7, -1.27, 22.87], [-5.52, -1.07, 20.09], [0.04, -9.26, 20.85], [-1.79, -6.63, 31.07], [0.05, -3.97, 30.95], [-1.79, -3.95, 28.37], [0.05, -6.61, 28.54], [-1.79, -6.61, 25.8], [0.05, -3.95, 25.8], [-1.79, -3.95, 23.07], [0.11, -6.64, 22.87], [-1.82, -6.81, 20.09], [-0.02, -3.95, 20.63], [-1.79, -1.31, 31.07], [-3.63, -9.29, 30.95], [1.89, -9.27, 28.37], [0.05, -1.29, 28.54], [-1.79, -1.29, 25.8], [-3.63, -9.27, 25.8], [1.85, -9.31, 23.28], [0.12, -1.22, 22.9], [-1.76, -1.08, 20.09], [-3.62, -9.27, 20.96]], "largest_force_eV_per_A": 0.224}, "notes_on_the_results": {"warnings": ["C has few states at its Fermi level, which its faces, strain or doping can therefore move, and it's calculated without spin–orbit coupling. On this k-mesh its slab shows a gap of 0.36 eV, within which that level is unsure, and the standard errors allow half of it."]}, "run_times": ["structure search with the learned potential PET-MAD and D3 (160 atoms): 1,022 s on 16 vCPUs (AMD EPYC).", "r²SCAN+rVV10 relaxation of a slab in our DFT code, 2 runs (120 to 160 atoms): 241 to 874 s each on 16 vCPUs (AMD EPYC, Intel Xeon).", "r²SCAN+rVV10 single point of a slab in our DFT code (160 atoms): 319 s on 60 vCPUs (AMD EPYC).", "r²SCAN+rVV10 single point of a slab in our DFT code, 2 runs (40 to 120 atoms): 117 to 254 s each on 16 vCPUs (AMD EPYC, Intel Xeon).", "r²SCAN+rVV10 relaxation of a slab in our DFT code (40 atoms): 256 s on 16 vCPUs (Intel Xeon)."]}